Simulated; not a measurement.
{"formula": "ZrMnGe2", "space_group": "P4/nmm", "property": "magnetic ground state among collinear orders", "method": {"name": "r²SCAN", "program": "dft", "known_error": "On metals of V to Ni other than oxides and halides in our tests, it told rightly whether a magnet has a net moment or is an antiferromagnet in 82 of 96, made strong magnets' net moments 14% too large on average, and gave moments to 13 of 22 that have no magnetic order. Its competing phases and elements may have used any of our builds. Put on one zero, their energies agreed within 0.13 meV per atom in nine of ten, but about one magnetic run in fifty ended in another state."}, "notes": ["The moments are spins alone, and a site's is that within a sphere whose radius is about 0.4 of its atom's shortest bond.", "A label such as Ge1 counts that element's sites, in the structure's order.", "Plain r²SCAN's moments in the antiferromagnetic metals that we tested were about right where the measured ones are large, but 1 to 2 μB too high where those are about 2 μB or less. Plain r²SCAN also gives moments, small or large, to many metals that have no magnetic order."], "caution": "Some of these results are doubtful; see the notes after them.", "values": {"magnetic_order": "antiferromagnetic", "kind_of_order_is_decided_in_this_method": true, "net_moment_μB_per_formula_unit": 0.0, "site_moments_μB": {"Mn": [3.52, -3.52], "Ge1": [0.04, -0.04]}, "list_of_orders": [{"order": "the ground state's order (spins opposed in all of the Mn–Mn pairs at 2.71 Å, none at 3.83 Å and none at 9.41 Å)", "energy_meV_per_magnetic_atom": -62}, {"order": "spins opposed in all of the Mn–Mn pairs at 2.71 Å, none at 3.83 Å and all at 9.41 Å", "energy_meV_per_magnetic_atom": -37}, {"order": "spins opposed in half of the Mn–Mn pairs at 2.71 Å, half at 3.83 Å and all at 9.41 Å", "energy_meV_per_magnetic_atom": -11.5}, {"order": "spins opposed in none of the Mn–Mn pairs at 2.71 Å, none at 3.83 Å and all at 9.41 Å", "energy_meV_per_magnetic_atom": -3.3}, {"order": "parallel spins", "energy_meV_per_magnetic_atom": 0}]}, "structure": {"origin_choice": 2, "cell": {"a": 3.827, "c": 9.411}, "sites": [["Zr", "2c", 0.25, 0.25, 0.2694], ["Mn", "2a", 0.75, 0.25, 0], ["Ge", "2b", 0.75, 0.25, 0.5], ["Ge", "2c", 0.25, 0.25, 0.8197]], "relaxed_in": "r²SCAN", "starting_structure": "a calculated one from the Alexandria database"}, "ground_state": {"method": "r²SCAN", "program": "dft", "energy_above_hull_meV_per_atom": 5}, "notes_on_the_results": {"notes": ["By their coarse meshes of k-points, the list's energies can be several meV off.", "Spins are opposed in all of the Mn–Mn pairs at 2.71 Å and in none at 3.83 Å. The spins form alternating (100) layers, 1.9 Å apart.", "This is the lowest state found from 23 collinear starts. The list's distances and energies, per Mn, are from rougher runs with fewer k-points, on one structure close to the final one. With the two compared states relaxed and with the full k-points, this state lies 49 meV per Mn below parallel spins. The list leaves out further states, from +70 up."]}}